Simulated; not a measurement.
{"material": "amorphous SiO₂/largely crystalline HfO₂ with an oxide layer of 50% In and 50% Sn", "family": "dipole layers between amorphous silica and largely crystalline hafnia", "design": {"dopant": "Sn", "codopant": "In", "share": 50}, "added_cations_1e14_per_cm2": {"In": 3.63, "Sn": 3.63}, "method": "Learned potentials made this structure. NEP89 quenched the two films, and PET-MAD relaxed them, and then, with every mass set to 25 u, melted the middle of the stack at 5000 K, held it at 3200 K for 4.5 ps, cooled it to 1400 K in 9 ps and then to 100 K, and relaxed it. r²SCAN at 500 eV (PAW, Γ point, dipole correction) then relaxed it for up to 12 steps, towards 0.12 eV/Å. Atoms tagged 0 stayed where the potentials put them, and those tagged 2 moved as one body. The undoped stacks' and crystalline oxides' values were calculated beforehand in the DFT code, with the same PAW files. A threshold shift is the vacuum step of a blank, which is the same stack with a layer of HfO₂, less this stack's.", "check_against_measurements": "This method missed its check: for six elements, differences between mean shifts were 0.32 V off, where 0.25 was allowed and predicting no change gives 0.44. That supports a large change's direction, and not its size. The other quantities are unchecked. No measured shift was compared for In. No measured shift was compared for Sn.", "limits": "There is no silicon channel, gate metal or fixed charge, and the layer was put at the interface by hand. The potentials have no explicit long-range electrostatics. PET-MAD's energies favour large dipoles more than r²SCAN's do, so it probably exaggerates differences between layers. The slab's free faces can set its gap. The melt's height is fixed by an assumed volume for each oxide, which the added thickness mostly repeats.", "note": "This is one small glass. Its step scatters from glass to glass by 0.6 to 1.2 V, depending on the layer, so only the mean of many is a prediction. A state's shares are as the DFT code divides it among the atoms, and another division would give other shares.", "zero_of_the_shifts": "The blank only adds HfO₂ to HfO₂, which should shift nothing, yet its vacuum step lies 0.26 ± 0.05 V from that of the stack with no layer, for an unknown cause. So the zero of these shifts is unsure by about that much, and those from the blank were mostly more negative than the measured ones. This layer's mean shift is negative from the blank and positive from the stack with no layer, so the calculation doesn't show which way it moves a threshold.", "threshold_shift_of_all_cells_V": {"mean": -0.106, "standard_error": 0.069, "cells": 125, "mean_from_the_stack_with_no_layer": 0.149}, "r2SCAN": {"vacuum_step_hafnia_less_silica_eV": -1.88, "slab_gap_eV": 2.257, "highest_filled_state_shares": {"Si": 0.0, "O": 0.94, "Hf": 0.05, "In": 0.0, "Sn": 0.0}, "lowest_empty_state_shares": {"Si": 0.04, "O": 0.51, "Hf": 0.02, "In": 0.34, "Sn": 0.08}, "threshold_shift_V": 0.186, "largest_force_left_eV_per_angstrom": 2.025, "dopants": {"In": {"effective_coordination_number": 4.13, "oxygen_bond_angstrom": 2.1, "share_of_its_oxygens_on_Si": 0.5, "share_of_its_oxygens_on_Hf": 0.36}, "Sn": {"effective_coordination_number": 5.31, "oxygen_bond_angstrom": 2.044, "share_of_its_oxygens_on_Si": 0.42, "share_of_its_oxygens_on_Hf": 0.63}}, "Si_O_Si_bridges": 38, "oxygens_on_one_Si": 20, "O_O_bonds": 0}, "structure_from_the_learned_potentials": {"cell_angstrom": [10.5, 10.5, 29.0], "elements": "Si O O O O O Si O O O O O Si Si O Si O O O Si O O O Si O Si Si Si O O Si Si O Si Si Si O O O Si Si O Si O O Si O O O O O Si O Si O O O O Si O Si O Si O O O O O O O O O O O O O O O Hf Hf O O O O O Hf Hf Hf Hf O O O O O O O Hf O Hf Hf O Hf O Hf Hf O O O O O Hf O O O O O O Hf O O O Hf O O Hf Hf O Hf O O Hf O Hf Hf O Hf O O O O O O Hf Hf In O Sn Sn O O O In O O O In Sn O In O O O Sn O O O", "tags": "1101111100111111100001001000011101100010000010000010101010100010111001111112221212212121112122112122222122211121121221121211111222122122111222111111111111111111111111", "positions_angstrom": [[9.75, 3.609, 14.741], [1.375, 5.085, 12.703], [5.498, 1.942, 7.652], [4.104, 4.665, 12.036], [3.79, 8.782, 20.204], [3.91, 7.374, 9.9], [2.554, 6.731, 9.304], [10.314, 8.977, 15.314], [8.62, 5.064, 6.552], [3.021, 6.167, 7.858], [2.151, 0.542, 11.592], [8.512, 5.925, 8.888], [4.87, 8.597, 10.227], [5.778, 10.01, 12.605], [2.704, 9.227, 14.356], [2.114, 2.064, 18.984], [8.636, 7.948, 10.593], [2.45, 4.68, 5.649], [6.457, 4.384, 7.881], [3.416, 8.642, 6.113], [3.221, 0.674, 7.292], [1.208, 7.607, 8.97], [1.993, 8.897, 6.909], [6.089, 3.212, 6.829], [9.502, 4.806, 13.663], [8.752, 9.887, 7.174], [2.376, 6.126, 6.343], [6.188, 8.374, 7.664], [5.011, 3.895, 5.826], [3.962, 9.888, 9.974], [2.772, 5.588, 12.021], [3.555, 0.642, 10.918], [9.232, 0.253, 5.874], [8.45, 6.37, 10.43], [10.374, 5.675, 12.646], [0.744, 7.982, 7.435], [3.233, 3.182, 7.644], [9.786, 8.64, 7.346], [4.744, 0.181, 17.755], [7.53, 5.58, 7.668], [8.826, 3.444, 6.453], [0.48, 1.343, 7.492], [0.002, 1.269, 5.932], [3.533, 9.895, 5.082], [2.224, 5.705, 10.482], [3.462, 3.5, 6.045], [7.404, 2.807, 5.982], [4.726, 8.61, 7.046], [8.807, 0.345, 8.493], [3.287, 2.171, 5.138], [5.52, 9.465, 14.116], [3.953, 1.818, 8.193], [6.384, 9.212, 19.518], [2.821, 0.724, 5.685], [3.779, 1.825, 9.794], [9.991, 2.781, 5.525], [4.726, 0.701, 12.131], [9.069, 2.975, 7.995], [2.835, 7.599, 14.33], [6.768, 6.92, 7.246], [9.789, 1.638, 8.552], [0.836, 6.633, 6.505], [9.61, 7.673, 14.703], [7.237, 9.408, 7.0], [5.481, 8.663, 11.716], [6.993, 5.862, 10.926], [9.998, 1.882, 10.132], [3.229, 7.18, 5.432], [1.272, 0.677, 5.171], [9.683, 5.614, 11.199], [10.049, 0.035, 12.548], [6.142, 8.574, 9.242], [9.14, 5.498, 20.402], [9.37, 10.114, 17.888], [1.179, 3.184, 19.655], [10.067, 5.431, 23.868], [2.01, 5.437, 23.908], [7.578, 3.688, 22.1], [8.146, 5.254, 17.168], [0.862, 0.181, 23.488], [8.293, 7.055, 18.306], [10.104, 3.68, 21.911], [2.011, 8.93, 23.908], [6.184, 5.611, 20.315], [4.812, 5.443, 23.849], [10.112, 0.014, 19.797], [3.442, 8.935, 22.373], [9.813, 3.754, 19.691], [4.427, 5.392, 16.81], [10.111, 5.04, 18.004], [4.813, 1.942, 23.851], [7.878, 3.886, 18.669], [10.104, 7.182, 21.912], [4.853, 7.187, 21.891], [6.402, 6.018, 16.372], [6.118, 1.77, 19.976], [8.695, 5.438, 22.396], [1.423, 6.391, 19.815], [8.694, 1.938, 22.395], [0.862, 7.183, 23.49], [7.58, 7.19, 22.1], [6.103, 0.191, 23.483], [4.812, 8.94, 23.847], [0.735, 9.752, 16.926], [0.864, 3.682, 23.49], [2.324, 0.183, 22.09], [4.852, 3.686, 21.895], [0.56, 7.627, 17.651], [10.21, 7.253, 13.199], [4.472, 6.963, 18.429], [6.104, 3.689, 23.483], [2.746, 2.657, 17.643], [6.195, 8.85, 16.429], [7.252, 5.44, 23.912], [9.16, 1.876, 20.231], [2.326, 3.686, 22.093], [10.067, 8.939, 23.867], [2.478, 7.676, 18.754], [8.59, 3.804, 15.849], [2.014, 1.932, 23.907], [3.8, 4.019, 15.448], [6.104, 7.19, 23.48], [3.278, 1.608, 20.068], [6.27, 5.963, 13.674], [4.298, 9.835, 16.015], [6.178, 4.7, 12.238], [2.664, 9.122, 17.157], [3.443, 1.935, 22.376], [7.254, 1.942, 23.918], [7.576, 0.192, 22.101], [6.155, 3.729, 19.68], [7.252, 8.942, 23.913], [3.442, 5.438, 22.375], [5.561, 7.436, 19.955], [2.324, 7.185, 22.088], [8.694, 8.941, 22.394], [8.959, 8.895, 20.301], [9.911, 2.263, 13.893], [4.187, 7.308, 15.303], [4.851, 0.188, 21.894], [10.072, 1.932, 23.864], [10.102, 0.179, 21.908], [10.088, 7.188, 19.603], [4.938, 0.262, 19.657], [8.773, 9.033, 12.235], [1.23, 0.794, 15.701], [2.31, 2.539, 15.759], [0.808, 5.847, 16.565], [3.094, 6.995, 12.822], [2.464, 2.331, 13.751], [9.454, 6.452, 15.772], [7.653, 8.976, 17.875], [2.574, 5.88, 17.42], [1.601, 6.811, 14.996], [0.7, 3.936, 15.6], [1.347, 0.453, 13.503], [4.514, 2.606, 13.859], [1.098, 0.83, 18.555], [8.974, 1.831, 11.992], [0.951, 8.98, 19.642], [5.102, 4.13, 18.13], [7.286, 0.018, 12.327], [6.239, 7.52, 14.865], [4.132, 1.199, 15.358], [7.364, 3.146, 12.174], [8.102, 8.142, 14.21]]}, "structure_after_r2SCAN": {"cell_angstrom": [10.5, 10.5, 29.0], "elements": "Si O O O O O Si O O O O O Si Si O Si O O O Si O O O Si O Si Si Si O O Si Si O Si Si Si O O O Si Si O Si O O Si O O O O O Si O Si O O O O Si O Si O Si O O O O O O O O O O O O O O O Hf Hf O O O O O Hf Hf Hf Hf O O O O O O O Hf O Hf Hf O Hf O Hf Hf O O O O O Hf O O O O O O Hf O O O Hf O O Hf Hf O Hf O O Hf O Hf Hf O Hf O O O O O O Hf Hf In O Sn Sn O O O In O O O In Sn O In O O O Sn O O O", "tags": "1101111100111111100001001000011101100010000010000010101010100010111001111112221212212121112122112122222122211121121221121211111222122122111222111111111111111111111111", "positions_angstrom": [[9.792, 3.548, 14.595], [1.49, 4.924, 12.665], [5.498, 1.942, 7.652], [4.135, 4.377, 12.073], [4.004, 8.73, 19.974], [3.708, 7.643, 9.921], [2.537, 6.737, 9.289], [10.628, 8.89, 15.157], [8.62, 5.064, 6.552], [3.021, 6.167, 7.858], [2.319, 0.141, 11.407], [8.614, 5.961, 8.796], [4.923, 8.641, 10.17], [5.888, 10.008, 12.547], [2.969, 9.078, 14.121], [2.376, 2.086, 18.717], [8.48, 7.738, 10.722], [2.45, 4.68, 5.649], [6.457, 4.384, 7.881], [3.416, 8.642, 6.113], [3.221, 0.674, 7.292], [1.166, 7.571, 8.982], [1.993, 8.897, 6.909], [6.089, 3.212, 6.829], [9.523, 4.688, 13.439], [8.752, 9.887, 7.174], [2.376, 6.126, 6.343], [6.188, 8.374, 7.664], [5.011, 3.895, 5.826], [4.484, 10.161, 9.769], [2.857, 5.433, 11.973], [3.683, 0.649, 10.82], [9.232, 0.253, 5.874], [8.618, 6.178, 10.374], [10.511, 5.574, 12.535], [0.744, 7.982, 7.435], [3.233, 3.182, 7.644], [9.786, 8.64, 7.346], [4.978, 0.204, 17.592], [7.53, 5.58, 7.668], [8.826, 3.444, 6.453], [0.48, 1.343, 7.492], [0.002, 1.269, 5.932], [3.533, 9.895, 5.082], [2.401, 5.639, 10.438], [3.462, 3.5, 6.045], [7.404, 2.807, 5.982], [4.726, 8.61, 7.046], [8.807, 0.345, 8.493], [3.287, 2.171, 5.138], [5.81, 9.493, 14.077], [3.953, 1.818, 8.193], [6.6, 9.189, 19.404], [2.821, 0.724, 5.685], [3.728, 1.937, 9.812], [9.991, 2.781, 5.525], [4.801, 0.784, 12.173], [9.069, 2.975, 7.995], [3.093, 7.467, 14.204], [6.768, 6.92, 7.246], [9.789, 1.638, 8.552], [0.836, 6.633, 6.505], [9.85, 7.607, 14.62], [7.237, 9.408, 7.0], [5.415, 8.705, 11.706], [7.352, 5.225, 10.872], [9.923, 1.907, 10.166], [3.229, 7.18, 5.432], [1.272, 0.677, 5.171], [9.983, 5.555, 11.021], [10.19, -0.125, 12.486], [6.208, 8.309, 9.27], [9.398, 5.496, 20.191], [9.625, 10.145, 17.694], [1.442, 3.182, 19.412], [10.291, 5.419, 23.665], [2.234, 5.425, 23.704], [7.802, 3.677, 21.896], [8.344, 5.208, 17.096], [1.086, 0.169, 23.284], [8.545, 7.053, 18.118], [10.329, 3.668, 21.707], [2.236, 8.918, 23.704], [6.44, 5.599, 20.123], [5.036, 5.431, 23.646], [10.388, 0.045, 19.605], [3.667, 8.924, 22.169], [10.066, 3.727, 19.528], [4.667, 5.22, 16.648], [10.335, 4.948, 17.802], [5.038, 1.93, 23.647], [8.108, 3.849, 18.574], [10.328, 7.171, 21.708], [5.077, 7.176, 21.687], [6.612, 5.936, 16.215], [6.398, 1.716, 19.825], [8.919, 5.426, 22.192], [1.677, 6.365, 19.616], [8.919, 1.927, 22.191], [1.087, 7.171, 23.286], [7.804, 7.178, 21.896], [6.327, 0.179, 23.279], [5.036, 8.928, 23.643], [0.995, 9.661, 16.839], [1.088, 3.67, 23.286], [2.548, 0.171, 21.886], [5.076, 3.674, 21.691], [0.823, 7.532, 17.432], [10.375, 7.139, 13.098], [4.71, 6.841, 18.229], [6.329, 3.678, 23.279], [2.94, 2.7, 17.331], [6.411, 8.804, 16.416], [7.476, 5.428, 23.709], [9.419, 1.85, 20.027], [2.551, 3.674, 21.889], [10.292, 8.927, 23.663], [2.747, 7.597, 18.549], [8.702, 3.78, 15.738], [2.238, 1.92, 23.704], [4.189, 3.863, 15.081], [6.329, 7.178, 23.276], [3.538, 1.632, 19.803], [6.399, 6.173, 13.48], [4.575, 9.799, 15.932], [6.129, 4.714, 12.336], [2.943, 9.057, 16.958], [3.668, 1.923, 22.172], [7.479, 1.93, 23.714], [7.801, 0.18, 21.897], [6.382, 3.684, 19.593], [7.476, 8.93, 23.71], [3.667, 5.426, 22.171], [5.772, 7.395, 19.761], [2.548, 7.174, 21.884], [8.919, 8.929, 22.19], [9.229, 8.909, 20.069], [9.774, 2.182, 13.772], [4.426, 7.23, 15.186], [5.075, 0.177, 21.69], [10.296, 1.92, 23.66], [10.327, 0.167, 21.705], [10.328, 7.174, 19.427], [5.179, 0.259, 19.508], [8.883, 8.912, 12.216], [1.464, 0.677, 15.474], [2.453, 2.442, 15.467], [1.032, 5.735, 16.39], [3.339, 6.79, 12.723], [2.677, 2.163, 13.468], [9.678, 6.341, 15.613], [7.926, 9.019, 17.832], [2.816, 5.719, 17.201], [1.837, 6.677, 14.822], [0.824, 3.815, 15.327], [1.575, 0.126, 13.354], [4.71, 2.346, 13.638], [1.376, 0.831, 18.321], [8.975, 1.601, 11.99], [1.198, 8.986, 19.276], [5.348, 4.024, 17.995], [7.382, -0.014, 12.115], [6.474, 7.531, 14.877], [4.368, 1.136, 15.143], [6.488, 2.795, 13.03], [8.331, 8.123, 14.202]]}, "run_times": ["melt and quench of 2 cells with the learned potential PET-MAD, 64 runs (166 atoms): 2,500 to 6,075 s each on 4 vCPUs (AMD EPYC, Intel Xeon).", "r²SCAN relaxation, 127 runs (166 atoms): 131 to 1,155 s each on 16 vCPUs (AMD EPYC, Intel Xeon).", "HSE06 single point, 4 runs (166 atoms): 437 to 1,219 s each on 16 vCPUs (AMD EPYC, Intel Xeon)."]}